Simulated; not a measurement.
{"formula": "CsKHI3", "space_group": "Cmcm", "property": "electric field gradients and quadrupole couplings", "method": {"name": "r²SCAN+rVV10", "program": "dft", "known_error": "In our tests on 74 crystals, 83 quadrupole couplings of various elements lay typically 10% from the measured ones, and within 25% four times in five, though small ones can be far off."}, "notes": ["The gradients are for atoms at rest. Vzz is the tensor's principal value of largest size. A coupling is the size of eQVzz/h, for the isotope's tabulated quadrupole moment Q (Stone, IAEA, INDC(NDS)-0833, 2021). A site's number counts its element's sites in the structure's order.", "Spin–orbit coupling is left out, which can move the gradients at and beside I. In our tests it moved some heavy elements' by next to nothing, and Bi's in Bi₂Se₃ by over half.", "Our tests had no ²H.", "The remaining notes are on the crystal's structure and ground state.", "The gap of a halide in r²SCAN+rVV10 is typically 25 to 35% too narrow, by our tests.", "With spin–orbit coupling a gap in r²SCAN+rVV10 is usually too narrow, so it needn't be nearer the real one than the gap without."], "caution": "Some of these results are doubtful; see the notes after them.", "values": {"sites": {"Cs": {"Vzz_1e21_V_per_m2": 4.68, "asymmetry": 0.46, "isotope": "133Cs", "quadrupole_coupling_size_MHz": 0.389, "highest_NQR_line_MHz": 0.081}, "K": {"Vzz_1e21_V_per_m2": -2.39, "asymmetry": 0.2, "isotope": "39K", "quadrupole_coupling_size_MHz": 3.49, "highest_NQR_line_MHz": 1.76}, "H": {"Vzz_1e21_V_per_m2": 0.39, "asymmetry": 0.06, "isotope": "2H", "quadrupole_coupling_size_MHz": 0.027, "highest_NQR_line_MHz": 0.02}, "I1": {"Vzz_1e21_V_per_m2": -2.21, "asymmetry": 0.87, "Vzz_axis": "along a", "isotope": "127I", "quadrupole_coupling_size_MHz": 36.8, "highest_NQR_line_MHz": 9.96}, "I2": {"Vzz_1e21_V_per_m2": 42.7, "asymmetry": 0.08, "Vzz_axis": "along c (towards a neighbouring H)", "isotope": "127I", "quadrupole_coupling_size_MHz": 710, "highest_NQR_line_MHz": 213}}}, "structure": {"cell": {"a": 5.302, "b": 17.378, "c": 11.387}, "sites": [["Cs", "4c", 0, 0.257, 0.25], ["K", "4a", 0, 0, 0], ["H", "4c", 0, 0.627, 0.25], ["I", "4c", 0, 0.9031, 0.25], ["I", "8f", 0, 0.3695, 0.5812]], "relaxed_in": "r²SCAN+rVV10", "starting_structure": "a calculated one from the Alexandria database"}, "ground_state": {"method": "r²SCAN+rVV10", "program": "dft", "energy_above_hull_meV_per_atom": 66, "magnetic_order": "none"}, "notes_on_the_results": {"notes": ["By Löwdin's projections, I1's p orbital along the axis of Vzz holds 1.87 electrons, and the two across it 1.88 each on average; I2's p orbital along the axis of Vzz holds 1.53 electrons, and the two across it 1.90 each on average. These counts move charge from anions to cations, so they compare only between sites with like neighbours, and to about 0.03 electron. In our tests such counts followed large changes of a gradient, but not always those of about 10%.", "Where the asymmetry is near 1, Vzz's sign and axis say little."]}, "run_times": {"this_property": ["r²SCAN+rVV10 single point with electric field gradients (12 atoms, 96 k-points): 48 s on 4 vCPUs (Intel Xeon).", "r²SCAN+rVV10 single point (12 atoms, 96 k-points): 63 s on 4 vCPUs (Intel Xeon).", "Together these used 7.4 vCPU-minutes."]}}